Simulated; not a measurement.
{"formula": "LuCuSb2", "space_group": "P4/nmm", "property": "plasma frequency and Fermi velocity", "method": {"name": "r²SCAN", "program": "The DFT code and BoltzTraP2 26.3.1", "known_error": "In our tests on 28 metals, its plasma frequencies missed the measured ones by 13% in the median and were mostly too high, most of all in the magnets Fe and FeSn, at 1.7 and 2.6 times the measured."}, "notes": ["BoltzTraP2 interpolated the bands from 720 irreducible k-points. The sums over the Fermi surface are at 300 K, without spin–orbit coupling. The plasma frequency is Drude's, unscreened. All electrons are taken to have one mean free path λ, which isn't calculated. Correlations that make electrons heavier are left out."], "structure": {"origin_choice": 2, "cell": {"a": 4.222, "c": 9.873}, "sites": [["Lu", "2c", 0.25, 0.25, 0.2533], ["Cu", "2a", 0.75, 0.25, 0], ["Sb", "2b", 0.75, 0.25, 0.5], ["Sb", "2c", 0.25, 0.25, 0.8372]], "relaxed_in": "r²SCAN", "starting_structure": "a calculated one from the Materials Project"}, "values": {"plasma_frequency_eV": 5.17, "rms_fermi_velocity_1e5_m_per_s": 8.89, "resistivity_times_mean_free_path_1e-16_ohm_m2": 18.8, "lowest_plasma_frequency_eV": 2.61, "highest_plasma_frequency_eV": 6.06, "resistivity_times_mean_free_path_along_best_axis_1e-16_ohm_m2": 14.4, "resistivity_times_mean_free_path_along_worst_axis_1e-16_ohm_m2": 48.1}, "ground_state": {"method": "r²SCAN", "program": "dft", "energy_above_hull_meV_per_atom": 37, "magnetic_order": "none"}, "notes_on_the_results": {"notes": ["The plasma frequency is 6.06 eV in the ab plane and 2.61 along c, with a root mean square of 5.17. On their own k-mesh, these sums have 0.28 states per eV and atom at the Fermi level.", "The resistivity times λ is 14.4 × 10⁻¹⁶ Ω m² in the ab plane and 48.1 along c, with a harmonic mean of 18.8."]}, "run_times": {"this_property": ["r²SCAN single point with band energies, 2 runs (8 atoms, 256 k-points): 19 s (bands at 56 k-points) and 25 s (bands at 126 k-points) on 4 vCPUs (AMD EPYC).", "r²SCAN single point with band energies, 5 runs (8 atoms, 256 k-points): from 12 s (bands at 300 k-points) to 21 s (bands at 720 k-points) on 16 vCPUs (AMD EPYC), summing to 81 s.", "BoltzTraP2, band interpolation and Boltzmann transport, 4 runs (8 atoms, 5 bands): from 14 s (56 irreducible k-points) to 19 s (720 irreducible k-points) on 4 vCPUs (Intel Xeon), summing to 62 s.", "Together these used 29 vCPU-minutes."]}}